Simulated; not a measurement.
{"step": "Al(CH3CH(CH2)CH3)3* → Al(CH3CH(CH2)CH3)2* + CH3CH(CH2)CH3*", "abbreviations": {"CH3CH(CH2)CH3": "isobutyl, C4H9"}, "face": "η₂-CuAl(001)", "about": "Part of a network of reactions for the thermal atomic layer deposition of CuAl on itself. The slab was cut from the crystal at rev-vdW-DF2's lattice (a = 12.064, b = 4.085, c = 6.914 Å), and is 11.3 Å thick, with its lowest 70% of atoms held and Al and Cu outermost. That cell is monoclinic, with β = 124.9°. In rev-vdW-DF2 it had the lowest surface energy of 43 endings of 6 low-index faces that aren't polar, each in its smallest cell, at chemical potentials midway between those of the film's equilibria with its two neighbouring solids. In rev-vdW-DF2's tests of this slab with Cl, CO and an adatom, a finer k-mesh than the energies' moved an energy of adsorption by up to 0.02 eV (1.6%), a wider cell (where the site was the same) by 0.01 eV (1.1%), and more held layers by 0.05 eV (3.6%), where the percentages are of those energies' mean size. The film is taken to be this form of the crystal, though it may grow in another, or be amorphous.", "method": "Plane-wave PAW DFT in our DFT code. rev-vdW-DF2 made the structures and vibrations, from starts that learned potentials proposed, and r²SCAN+rVV10, optB88-vdW and RPBE are single points on those structures. optB88-vdW is close kin to rev-vdW-DF2, so their agreement shows little, and RPBE has no dispersion, so it binds large fragments too weakly. A star marks what is adsorbed. Each fragment is alone in its cell on a clean face, where a film that grows is crowded and rough. Energies are electronic, with no zero-point energy unless they say so. The slab is Al72Cu66, with its lowest 96 atoms held, in a cell of 1.48 nm² by 30 Å, with a dipole correction. Its k-mesh is 2×2 shifted for structures and 3×3 shifted for energies, which are extrapolated from a Gaussian smearing of 0.2 eV. Each energy had a search for lower electronic states. rev-vdW-DF2's also tested for a magnet, and the other methods have spin only where it found one. Wavenumbers are with the slab held still, so by the reduced mass the stretch of a bond to one of its atoms is too low, by up to about half where that atom is much the lighter. Reactants and products are each at their lowest found, and apart, from runs that aren't among those timed here. For a metal complex that any cycle doses, a whole silane, H2, O2, O3 and N2O, that is only among the forms in which it lands from the gas. Free molecules and solids were relaxed in rev-vdW-DF2 too, in cells and meshes of their own, and each method has one cutoff for them and the slab. Atoms count as bonded within 1.22 times the sum of their covalent radii plus 0.1 Å, and hollows of different stacking aren't told apart.", "search": "The learned potential PET-MAD began 18 scans and 40 guesses with the bonds half made, and refined the lowest, which it also tried at 24 other places. Another learned potential climbed from 32 copies of the lowest tops. DFT tried 4 of the lowest paths, and a lower one may exist. Moves between sites and conformers are taken to be faster than the step. One calculator jumped between all these structures, which is the likely cause of any warning on its trajectory's energy.", "known_errors": ["Against 15 barriers of small molecules on Ru, Rh, Ir and NiAl, derived from measurements (three are those of functionals that match molecular beams, one of them RPBE), the mean absolute error was 0.41 eV (46% of the mean size) in rev-vdW-DF2, 0.50 (55%) in r²SCAN+rVV10, 0.35 (39%) in optB88-vdW and 0.16 (18%) in RPBE. On average rev-vdW-DF2 put the 7 from the gas 0.56 eV (77%) too low, the 5 splittings on the surface 0.29 eV (31%) too low and the 3 recombinations 0.28 eV (22%) too high. In rev-vdW-DF2, 29 differences between them of over 0.2 eV (0.87 on average) were 58% off, and 86% had the right sign. So rev-vdW-DF2 missed our pass mark (0.2 eV and 25%, with differences under 50% off and 85% right in sign). RPBE met it. Trends between faces are barely tested. No measured case had a halogen, a precursor or a large ligand, or was on Mo or a silicide.", "In all 26 whole reactions that were checked against tabulated enthalpies (of metal halides, carbonyls and RuO₄), all four methods put the way from the gaseous precursor to the film too far uphill, by a mean 1.6 to 1.9 eV a molecule (47% to 57% of the mean size). Their spread doesn't show this error, and how it's shared among the steps is unknown.", "A random 162 steps were searched again on PET-MAD alone, about three times as hard and from another seed. In rev-vdW-DF2 its top was over 0.1 eV lower (about 14% of a typical barrier) in 24, and that much higher in 11. Only 10 of the lower ones were converged saddles that lead to the products, and those were at most 0.5 eV lower.", "As a test of the program alone, VASP made r²SCAN+rVV10 single points on the same structures for 1099 steps of smaller fragments without spin. Its barriers differed from our DFT code's by a mean 0.004 eV (0.6% of their mean size), and by at most 0.03."], "outcome": "The top is a saddle that was converged on DFT's forces, with a negative curvature along its mode. DFT relaxations from its two sides gave the structures before and after it. Those could stop at 0.05 eV/Å, so either may be a shelf and no true minimum.", "reaction_energy_eV": {"rev-vdW-DF2": -0.54, "r²SCAN+rVV10": -0.46, "optB88-vdW": -0.51, "RPBE": -0.46, "range": "0.08 eV, 16% of their mean size (0.08 eV without RPBE)", "signs": "agree"}, "in_rev-vdW-DF2": {"apart": {"Al(CH3CH(CH2)CH3)3*": "Al to 1 Al and 1 Cu; C to 1 Al", "Al(CH3CH(CH2)CH3)2*": "Al to 3 Al and 2 Cu; C to 1 Al", "CH3CH(CH2)CH3*": "C to 1 Al"}, "along_the_path": {"before": {"eV_against_the_top_on_the_structures_mesh": -0.05, "parting_Al1–C15_Å": 2.21, "bonded": "Al to 2 Al and 1 Cu; C to 1 Al"}, "top": {"eV_against_the_top_on_the_structures_mesh": 0.0, "parting_Al1–C15_Å": 2.63, "bonded": "Al to 1 Al and 1 Cu; C to 1 Al"}, "after": {"eV_against_the_top_on_the_structures_mesh": -0.29, "parting_Al1–C15_Å": 3.71, "bonded": "Al to 1 Al and 1 Cu; C to 1 Al"}}, "at_the_top": {"bonds_to_the_slab_Å": {"Al1–Cu(s)": [2.47], "Al1–Al(s)": [2.82], "C15–Al(s)": [2.11]}, "own_bonds_Å": {"Al1–C2": 2.02, "C2–C5": 1.53, "C5–C7": 1.53, "C5–C11": 1.53, "C15–C18": 1.54, "C18–C20": 1.53, "C18–C24": 1.53, "Al1–C28": 2.01, "C28–C31": 1.53, "C31–C33": 1.53, "C31–C37": 1.53}, "bader_charge_e": -0.37, "bader_charges_e": {"Al1": 1.98, "C2": -0.64, "C5": 0.08, "C7": 0.02, "C11": 0.01, "C15": -0.75, "C18": 0.08, "C20": 0.01, "C24": 0.03, "C28": -0.64, "C31": 0.08, "C33": 0.01, "C37": 0.01}, "work_function_eV": {"clean": 4.1, "with_it": 3.89}, "d_band_centre_of_the_bonded_atoms_when_clean_eV": -3.42, "largest_move_of_a_slab_atom_Å": 0.53, "wavenumbers_cm-1": "91i 35 43 48 55 64 74 79 81 83 96 108 126 149 153 177 189 203 231 243 244 248 265 279 306 324 339 355 371 376 391 409 418 494 568 590 613 622 662 800 805 810 883 884 900 924 928 930 937 942 945 985 992 999 1039 1047 1050 1138 1141 1145 1148 1153 1160 1181 1191 1198 1261 1288 1291 1296 1310 1315 1334 1338 1341 1350 1356 1357 1366 1381 1386 1413 1421 1424 1431 1432 1435 1442 1443 1444 1447 1447 1453 2660 2782 2839 2867 2874 2881 2904 2905 2911 2916 2922 2923 2927 2937 2944 2949 2962 2973 2976 2977 2980 2983 2984 2986 2993 2996 3002"}}, "notes": ["Whatever has over nine atoms other than H is in a wider cell than the rest. Each energy is taken against its own cell's clean slab.", "In RPBE the reactant lies above the free molecule at this structure, so that method's rates here mean little."], "doubts": ["Some of these results are doubtful; see the notes after them."], "notes_on_the_results": {"doubts": ["Al(CH3CH(CH2)CH3)3* has a pose 0.20 eV lower in rev-vdW-DF2 that counts as broken, though its Al–C distance is only 2.77 Å, so its energy depends on where a bond is taken to end."]}, "run_times": ["a search for a fragment's poses with the learned potential PET-MAD (178 atoms): 4,471 s on 16 vCPUs (Intel Xeon).", "a search for a step's saddles with the learned potential PET-MAD (178 atoms): 1,382 s on 16 vCPUs (Intel Xeon).", "rev-vdW-DF2 search for a saddle and its ends in our DFT code, with the learned potential PET-MAD choosing the steps, 3 runs (178 atoms): 1,030 to 11,975 s each on 16 vCPUs (AMD EPYC, Intel Xeon).", "rev-vdW-DF2 relaxation of a slab in our DFT code (138 atoms): 83 s on 16 vCPUs (AMD EPYC).", "rev-vdW-DF2 single point on a slab in our DFT code, with a search for lower electronic states, 3 runs (138 to 178 atoms): 58 to 892 s each on 16 vCPUs (AMD EPYC, Intel Xeon).", "r²SCAN+rVV10 single point on a slab in our DFT code, with a search for lower electronic states, 2 runs (138 to 178 atoms): 311 to 754 s each on 16 vCPUs (AMD EPYC, Intel Xeon).", "optB88-vdW single point on a slab in our DFT code, with a search for lower electronic states, 2 runs (138 to 178 atoms): 238 to 424 s each on 16 vCPUs (Intel Xeon).", "RPBE single point on a slab in our DFT code, with a search for lower electronic states, 2 runs (138 to 178 atoms): 123 to 166 s each on 16 vCPUs (Intel Xeon).", "searches for saddles and their ends with a learned potential, and not DFT (178 atoms): 26 s on one shared H100.", "rev-vdW-DF2 relaxation of a held top in our DFT code, with the learned potential PET-MAD choosing the steps (178 atoms): 165 s on 16 vCPUs (Intel Xeon).", "rev-vdW-DF2 force constants of an adsorbate by finite differences in our DFT code, 7 runs (178 atoms): 1,107 to 4,082 s each on 16 vCPUs (AMD EPYC, Intel Xeon)."]}